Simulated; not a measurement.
{"material": "amorphous SiO₂/largely crystalline HfO₂ with an oxide layer of 75% Ho and 25% Ti", "family": "dipole layers between amorphous silica and largely crystalline hafnia", "design": {"dopant": "Ti", "codopant": "Ho", "share": 75}, "added_cations_1e14_per_cm2": {"Ho": 5.44, "Ti": 1.81}, "method": "Learned potentials made this structure. NEP89 quenched the two films, and PET-MAD relaxed them, and then, with every mass set to 25 u, melted the middle of the stack at 5000 K, held it at 3200 K for 4.5 ps, cooled it to 1400 K in 9 ps and then to 100 K, and relaxed it. r²SCAN in our DFT code at 500 eV (PAW, Γ point, dipole correction) then relaxed it for up to 12 steps, towards 0.12 eV/Å. Atoms tagged 0 stayed where the potentials put them, and those tagged 2 moved as one body. The undoped stacks' and crystalline oxides' values were calculated beforehand in our DFT code, with the same PAW files. A threshold shift is the vacuum step of a blank, which is the same stack with a layer of HfO₂, less this stack's. The learned potential is poor for open 4f shells, so it melted Y in place of Ho, and only the DFT relaxation tells the two apart. There Ho is trivalent, with its 4f electrons held in the core, so their levels are left out of the gap.", "check_against_measurements": "This method missed its check: for six elements, differences between mean shifts were 0.32 V off, where 0.25 was allowed and predicting no change gives 0.44. That supports a large change's direction, and not its size. The other quantities are unchecked. No measured shift was compared for Ho. Measured with Ti alone, in other stacks: about +0.25 V for 1 nm of its oxide (Maeng et al., Applied Physics Letters 96, 082905, 2010).", "limits": "There is no silicon channel, gate metal or fixed charge, and the layer was put at the interface by hand. The potentials have no explicit long-range electrostatics. PET-MAD's energies favour large dipoles more than r²SCAN's do, so it probably exaggerates differences between layers. The slab's free faces can set its gap. The melt's height is fixed by an assumed volume for each oxide, which the added thickness mostly repeats.", "note": "This is one small glass. Its step scatters from glass to glass by 0.6 to 1.2 V, depending on the layer, so only the mean of many is a prediction. A state's shares are as our DFT code divides it among the atoms, and another division would give other shares.", "caution": "Some of these results are doubtful; see the notes after them.", "zero_of_the_shifts": "The blank only adds HfO₂ to HfO₂, which should shift nothing, yet its vacuum step lies 0.26 ± 0.05 V from that of the stack with no layer, for an unknown cause. So the zero of these shifts is unsure by about that much, and those from the blank were mostly more negative than the measured ones. This layer's mean shift is negative from the blank and positive from the stack with no layer, so the calculation doesn't show which way it moves a threshold.", "threshold_shift_of_all_cells_V": {"mean": -0.199, "standard_error": 0.074, "cells": 127, "mean_from_the_stack_with_no_layer": 0.061}, "r2SCAN": {"vacuum_step_hafnia_less_silica_eV": -2.183, "slab_gap_eV": 3.052, "highest_filled_state_shares": {"Si": 0.03, "O": 0.95, "Hf": 0.0, "Ho": 0.02, "Ti": 0.0}, "lowest_empty_state_shares": {"Si": 0.0, "O": 0.22, "Hf": 0.05, "Ho": 0.0, "Ti": 0.73}, "threshold_shift_V": 0.703, "largest_force_left_eV_per_angstrom": 2.119, "dopants": {"Ho": {"effective_coordination_number": 4.51, "oxygen_bond_angstrom": 2.199, "share_of_its_oxygens_on_Si": 0.69, "share_of_its_oxygens_on_Hf": 0.42}, "Ti": {"effective_coordination_number": 4.54, "oxygen_bond_angstrom": 1.88, "share_of_its_oxygens_on_Si": 0.22, "share_of_its_oxygens_on_Hf": 0.56}}, "Si_O_Si_bridges": 39, "oxygens_on_one_Si": 18, "O_O_bonds": 0}, "structure_from_the_learned_potentials": {"cell_angstrom": [10.5, 10.5, 29.0], "elements": "Si O Si O O O O O O Si O O Si O O O Si O O O Si O O O Si O O O O O Si O Si Si Si Si Si Si O O O O O Si Si O O O Si O O Si O Si Si O O Si O Si O O O O Si O O O O O Si O O Hf O O O O O O O O Hf Hf O Hf O O Hf O O O O O O O O O Hf Hf Hf Hf Hf Hf Hf O Hf O O O O O Hf Hf Hf Hf O O O Hf O O O Hf O O O Hf O O O O O Hf Hf O O O O Hf O Hf O O Ho Ho Ho O O O O Ti O O Ho O O O Ho O O O Ti Ho O", "tags": "001010011000010001111111000001010000111000110110110101100110010001101110211221221112112121212112221212111221111211212211222211222212122112121221111111111111111111111", "positions_angstrom": [[4.132, 8.754, 5.871], [2.688, 8.373, 5.169], [0.412, 9.468, 12.788], [7.721, 10.191, 6.232], [7.953, 10.173, 10.65], [3.812, 10.216, 6.479], [1.936, 1.716, 5.989], [5.851, 2.911, 13.103], [3.902, 6.962, 11.91], [5.612, 3.394, 6.583], [0.353, 2.418, 8.079], [10.269, 0.332, 6.585], [8.254, 7.881, 8.406], [9.378, 2.192, 10.278], [8.756, 3.938, 7.841], [3.432, 5.638, 8.289], [9.342, 2.672, 8.672], [4.711, 0.461, 10.047], [4.793, 7.026, 17.787], [6.699, 3.221, 10.604], [5.229, 6.364, 16.343], [5.478, 5.457, 10.292], [8.078, 3.25, 18.249], [1.618, 6.305, 10.169], [0.407, 1.832, 6.541], [3.043, 1.366, 8.259], [9.001, 9.326, 8.389], [4.945, 4.82, 6.159], [0.233, 7.231, 5.49], [0.856, 8.37, 11.648], [9.237, 6.753, 5.929], [3.376, 8.091, 9.544], [8.638, 3.799, 6.214], [2.546, 6.866, 8.914], [3.883, 5.871, 6.734], [1.753, 7.31, 6.016], [0.972, 6.705, 11.621], [9.7, 4.74, 12.819], [4.074, 3.109, 10.144], [9.83, 2.774, 5.714], [2.514, 5.866, 5.839], [5.71, 3.415, 8.187], [4.004, 0.698, 12.829], [4.554, 2.015, 13.559], [7.04, 8.724, 6.013], [7.609, 9.732, 14.936], [1.611, 6.387, 13.154], [8.46, 1.379, 8.195], [5.464, 3.873, 9.76], [10.165, 0.269, 12.028], [4.424, 7.41, 6.759], [7.574, 8.627, 11.058], [5.634, 8.903, 5.209], [5.431, 6.647, 11.471], [8.854, 0.909, 11.225], [9.16, 6.843, 7.552], [8.917, 5.226, 5.501], [3.571, 1.554, 9.783], [8.085, 7.534, 9.945], [3.354, 1.25, 6.69], [6.888, 8.104, 7.534], [10.108, 5.818, 11.637], [7.098, 3.296, 5.918], [4.581, 2.198, 6.179], [8.854, 0.055, 7.345], [2.289, 1.217, 10.723], [0.25, 3.534, 12.925], [1.863, 7.658, 7.636], [5.944, 8.214, 11.05], [6.076, 6.168, 12.888], [7.163, 3.042, 12.148], [8.114, 7.74, 5.266], [9.114, 1.471, 23.777], [9.352, 10.1, 19.605], [1.676, 10.243, 13.477], [6.305, 1.469, 23.827], [9.115, 4.974, 23.774], [5.146, 5.117, 19.715], [1.375, 3.22, 22.015], [3.87, 8.47, 23.778], [0.21, 10.236, 17.97], [5.65, 2.825, 18.822], [0.494, 6.873, 15.085], [10.409, 10.218, 23.403], [3.014, 1.473, 20.059], [3.933, 3.372, 19.726], [3.865, 1.476, 23.773], [9.431, 7.574, 16.127], [7.743, 1.471, 22.304], [8.046, 1.374, 20.034], [3.906, 6.719, 21.818], [8.139, 9.739, 17.963], [9.121, 8.472, 23.777], [5.872, 4.915, 16.701], [10.367, 5.187, 19.342], [3.862, 4.974, 23.778], [6.304, 4.969, 23.828], [3.9, 3.227, 21.818], [6.716, 4.733, 18.488], [5.159, 6.72, 23.404], [6.442, 8.498, 18.063], [2.494, 4.971, 22.302], [9.497, 3.189, 19.638], [9.029, 6.739, 19.741], [3.881, 6.742, 19.637], [6.625, 3.221, 22.014], [10.412, 6.72, 23.399], [9.514, 5.752, 14.132], [0.075, 1.387, 19.825], [1.109, 5.424, 16.239], [2.79, 3.258, 18.088], [9.151, 3.219, 21.82], [1.42, 4.82, 18.057], [1.54, 8.58, 18.214], [7.742, 4.971, 22.303], [4.069, 10.112, 19.749], [9.154, 10.219, 21.82], [1.056, 4.971, 23.825], [8.001, 4.908, 20.231], [1.491, 1.48, 18.168], [1.055, 1.469, 23.831], [6.312, 8.472, 23.829], [6.629, 10.219, 22.012], [5.155, 3.221, 23.401], [2.685, 8.53, 20.127], [1.639, 1.164, 16.201], [6.63, 6.722, 22.017], [5.162, 10.219, 23.402], [1.378, 10.221, 22.015], [3.905, 10.217, 21.821], [8.005, 8.525, 20.228], [9.155, 6.722, 21.817], [3.347, 3.137, 13.548], [2.498, 8.472, 22.304], [2.491, 1.471, 22.304], [5.786, 0.179, 18.943], [5.212, 8.374, 19.735], [1.381, 6.722, 22.01], [4.026, 6.312, 15.306], [10.405, 3.219, 23.404], [2.872, 10.161, 18.087], [7.747, 8.471, 22.305], [1.062, 8.469, 23.827], [10.428, 8.217, 19.422], [3.682, 5.432, 13.46], [3.804, 9.393, 11.104], [9.536, 9.692, 16.052], [7.936, 1.628, 12.34], [1.561, 8.515, 16.162], [8.161, 8.296, 12.464], [7.242, 1.371, 16.7], [6.933, 1.554, 18.486], [4.864, 1.341, 15.046], [2.654, 4.944, 20.151], [1.655, 1.885, 12.605], [8.17, 4.221, 12.566], [6.443, 7.394, 16.013], [10.211, 8.722, 14.033], [2.962, 10.263, 15.482], [7.512, 6.683, 18.396], [0.266, 3.092, 18.004], [5.291, 9.641, 16.603], [6.309, 0.259, 15.641], [7.79, 7.291, 14.258], [2.268, 6.703, 18.346]]}, "structure_after_r2SCAN": {"cell_angstrom": [10.5, 10.5, 29.0], "elements": "Si O Si O O O O O O Si O O Si O O O Si O O O Si O O O Si O O O O O Si O Si Si Si Si Si Si O O O O O Si Si O O O Si O O Si O Si Si O O Si O Si O O O O Si O O O O O Si O O Hf O O O O O O O O Hf Hf O Hf O O Hf O O O O O O O O O Hf Hf Hf Hf Hf Hf Hf O Hf O O O O O Hf Hf Hf Hf O O O Hf O O O Hf O O O Hf O O O O O Hf Hf O O O O Hf O Hf O O Ho Ho Ho O O O O Ti O O Ho O O O Ho O O O Ti Ho O", "tags": "001010011000010001111111000001010000111000110110110101100110010001101110211221221112112121212112221212111221111211212211222211222212122112121221111111111111111111111", "positions_angstrom": [[4.132, 8.754, 5.871], [2.688, 8.373, 5.169], [0.364, 9.342, 12.38], [7.721, 10.191, 6.232], [7.726, 10.186, 10.501], [3.812, 10.216, 6.479], [1.936, 1.716, 5.989], [5.807, 2.752, 13.237], [3.937, 6.236, 11.768], [5.612, 3.394, 6.583], [0.353, 2.418, 8.079], [10.269, 0.332, 6.585], [8.254, 7.881, 8.406], [9.29, 2.198, 10.293], [8.756, 3.938, 7.841], [3.432, 5.638, 8.289], [9.342, 2.672, 8.672], [4.538, 0.564, 10.242], [4.452, 6.643, 17.081], [6.569, 3.124, 10.712], [4.973, 5.99, 15.654], [5.672, 5.444, 9.992], [7.767, 2.938, 17.501], [1.428, 6.191, 9.933], [0.407, 1.832, 6.541], [3.043, 1.366, 8.259], [9.001, 9.326, 8.389], [4.945, 4.82, 6.159], [0.233, 7.231, 5.49], [0.318, 8.282, 11.145], [9.237, 6.753, 5.929], [3.254, 8.045, 9.745], [8.638, 3.799, 6.214], [2.546, 6.866, 8.914], [3.883, 5.871, 6.734], [1.753, 7.31, 6.016], [0.614, 6.668, 11.236], [9.635, 4.718, 12.673], [4.007, 3.211, 10.104], [9.83, 2.774, 5.714], [2.514, 5.866, 5.839], [5.71, 3.415, 8.187], [4.749, 0.197, 13.269], [4.524, 1.862, 13.719], [7.04, 8.724, 6.013], [7.343, 9.324, 14.5], [1.328, 6.546, 12.737], [8.46, 1.379, 8.195], [5.472, 3.844, 9.727], [10.058, 0.232, 11.875], [4.424, 7.41, 6.759], [7.409, 8.632, 10.982], [5.634, 8.903, 5.209], [5.476, 6.413, 11.308], [8.687, 0.848, 11.11], [9.16, 6.843, 7.552], [8.917, 5.226, 5.501], [3.441, 1.665, 9.813], [7.94, 7.523, 9.908], [3.354, 1.25, 6.69], [6.888, 8.104, 7.534], [9.841, 5.65, 11.34], [7.098, 3.296, 5.918], [4.581, 2.198, 6.179], [8.854, 0.055, 7.345], [2.116, 1.48, 10.731], [0.47, 3.779, 12.803], [1.863, 7.658, 7.636], [5.781, 8.148, 11.084], [6.512, 6.074, 12.473], [7.076, 2.888, 12.222], [8.114, 7.74, 5.266], [8.794, 1.197, 23.052], [9.022, 9.856, 18.962], [1.899, 9.903, 12.711], [5.985, 1.194, 23.102], [8.795, 4.699, 23.05], [4.812, 4.825, 19.021], [1.055, 2.946, 21.291], [3.55, 8.195, 23.053], [-0.103, 10.042, 17.36], [5.366, 2.525, 18.144], [0.542, 6.891, 14.709], [10.089, 9.944, 22.679], [2.696, 1.207, 19.377], [3.636, 3.074, 19.002], [3.545, 1.202, 23.048], [9.811, 7.679, 16.132], [7.422, 1.196, 21.579], [7.694, 1.09, 19.304], [3.586, 6.445, 21.093], [7.83, 9.492, 17.33], [8.801, 8.197, 23.053], [5.716, 4.593, 16.009], [10.042, 4.94, 18.577], [3.542, 4.699, 23.054], [5.984, 4.695, 23.104], [3.58, 2.952, 21.093], [6.41, 4.421, 17.827], [4.839, 6.446, 22.679], [6.127, 8.206, 17.368], [2.174, 4.697, 21.577], [9.169, 2.965, 18.897], [8.753, 6.507, 19.006], [3.537, 6.462, 18.898], [6.305, 2.946, 21.29], [10.092, 6.446, 22.675], [9.422, 5.802, 13.896], [-0.24, 1.209, 19.126], [1.108, 5.164, 15.494], [2.487, 2.972, 17.36], [8.831, 2.945, 21.096], [1.154, 4.548, 17.344], [1.146, 8.334, 17.528], [7.422, 4.696, 21.579], [3.735, 9.87, 19.013], [8.834, 9.944, 21.095], [0.736, 4.696, 23.1], [7.717, 4.629, 19.512], [1.128, 1.279, 17.436], [0.735, 1.195, 23.106], [5.991, 8.197, 23.105], [6.308, 9.945, 21.287], [4.834, 2.946, 22.677], [2.352, 8.309, 19.382], [1.112, 0.873, 15.422], [6.31, 6.447, 21.292], [4.842, 9.944, 22.677], [1.058, 9.946, 21.291], [3.585, 9.943, 21.096], [7.648, 8.252, 19.521], [8.835, 6.447, 21.093], [3.172, 2.627, 13.212], [2.177, 8.197, 21.579], [2.171, 1.196, 21.58], [5.448, -0.122, 18.152], [4.85, 8.1, 18.984], [1.061, 6.448, 21.285], [3.789, 5.801, 14.625], [10.085, 2.945, 22.679], [2.523, 9.992, 17.366], [7.427, 8.196, 21.58], [0.742, 8.194, 23.102], [10.118, 8.034, 18.902], [2.869, 4.953, 13.022], [3.817, 9.408, 11.209], [9.201, 9.8, 15.516], [7.838, 1.453, 12.348], [1.842, 8.202, 15.583], [8.202, 8.404, 12.298], [7.026, 0.942, 15.899], [6.636, 1.233, 17.677], [4.466, 1.462, 15.286], [2.326, 4.638, 19.416], [1.262, 1.784, 12.549], [8.245, 3.912, 12.641], [6.145, 7.104, 15.428], [10.305, 8.807, 13.791], [2.844, 10.063, 15.094], [7.208, 6.409, 17.718], [-0.061, 2.868, 17.242], [4.947, 9.321, 15.841], [5.904, -0.089, 14.808], [7.668, 7.144, 13.881], [1.848, 6.454, 17.735]]}, "notes_on_the_results": {"known_limit": "Where our DFT code holds a lanthanide's 4f shell in the core, it uses pslibrary's PAW files with an added f projector. That projector was set by agreement with VASP, so a repeat in VASP isn't wholly independent. "}, "run_times": ["melt and quench of 2 cells with the learned potential PET-MAD, 64 runs (165 atoms): 2,099 to 6,058 s each on 4 vCPUs (AMD EPYC, Intel Xeon).", "r²SCAN relaxation in our DFT code, 128 runs (165 atoms): 140 to 911 s each on 16 vCPUs (AMD EPYC, Intel Xeon).", "HSE06 single point in our DFT code, 4 runs (165 atoms): 481 to 736 s each on 16 vCPUs (AMD EPYC)."]}